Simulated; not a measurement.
{"formula": "NaBi2SbO6", "space_group": "R3", "property": "effective masses", "method": {"name": "r²SCAN without spin–orbit coupling or phonons, as the bare bands' conductivity masses, averaged over each edge's carriers at 300 K", "program": "The DFT code and BoltzTraP2 26.3.1"}, "notes": ["A carrier's mass is the harmonic mean over directions.", "The distance to the next band is the least at one k-point, among the states within 0.1 eV of the edge.", "Spin–orbit coupling on its heavy atoms can change the masses markedly.", "Coordinates of k are in the reciprocal axes of the conventional cell.", "The remaining notes are on the crystal's structure and ground state.", "With spin–orbit coupling a gap in r²SCAN is usually too narrow, so it needn't be nearer the real one than the gap without."], "caution": "Some of these results are doubtful; see the notes after them.", "values": {"electron_mass_mₑ": 1.4, "electron_masses_by_direction_mₑ": {"in the ab plane": 1.9, "along c": 0.86}, "electron_density_of_states_mass_mₑ": 3.9, "effective_density_of_conduction_states_at_300_K_per_cm3": 2e+20, "conduction_bottom_at": "zone-boundary point k = (0, 0.5, 1)", "distance_to_the_next_conduction_band_eV": 0.6, "hole_mass_mₑ": 6.7, "hole_masses_by_direction_mₑ": {"in the ab plane": 5.2, "along c": 16}, "hole_density_of_states_mass_mₑ": 16, "effective_density_of_valence_states_at_300_K_per_cm3": 1.7e+21, "valence_top_at": "near k = (0.33, −0.14, 1.47)", "distance_to_the_next_valence_band_eV": 0.21}, "structure": {"cell": {"a": 5.812, "c": 14.586}, "sites": [["Na", "3a", 0, 0, 0], ["Bi", "3a", 0, 0, 0.2204], ["Bi", "3a", 0, 0, 0.7216], ["Sb", "3a", 0, 0, 0.5125], ["O", "9b", 0.0303, 0.7559, 0.6054], ["O", "9b", 0.0843, 0.3387, 0.1132]], "relaxed_in": "r²SCAN", "starting_structure": "a calculated one from the Alexandria database"}, "ground_state": {"method": "r²SCAN", "program": "dft", "energy_above_hull_meV_per_atom": 28, "magnetic_order": "none"}, "notes_on_the_results": {"notes": ["The valence band comes within 0.02 eV of its top at a point near k = (0.29, 0, 1.43) too.", "The remaining notes are on the crystal's structure and ground state.", "Without spin–orbit coupling, a wide gap in r²SCAN of an oxide of Bi is typically within about 10% of the measured edge of absorption."], "on_the_method": {"known_error": "We have no test on bands as narrow as its holes', whose masses depend strongly on the functional, and whose real carriers often hop as small polarons."}}, "run_times": {"this_property": ["r²SCAN single point with band energies, 2 runs (10 atoms, 4×4×4 k-mesh): 4 s (bands at 1 k-point) and 9 s (bands at 60 k-points) on 4 vCPUs (AMD EPYC).", "r²SCAN single point with band energies, 4 runs (10 atoms, 4×4×4 k-mesh): from 6 s (bands at 265 k-points) to 26 s (bands at 320 k-points) on 16 vCPUs, summing to 47 s.", "BoltzTraP2, band interpolation and Boltzmann transport (10 atoms, 3 bands, 575 irreducible k-points): 7 s on 4 vCPUs (AMD EPYC).", "Together these used 14 vCPU-minutes."]}}